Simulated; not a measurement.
{"formula": "PuS", "space_group": "R-3m", "property": "surface energy and work function", "of": {"face": "(1 0 -1 1)", "termination": "half a plane of Pu, with S at 1.60 Å beneath it as cut"}, "method": {"name": "r²SCAN on a slab", "program": "dft", "known_error": "In our r²SCAN tests on four faces of Fe and Ni, work functions were 0.25 to 1.0 eV too low, and Fe's mean surface energy matched measurement; other magnets' are untested."}, "notes": ["The slab was started in the crystal's magnetic order, and no other was tried at the face.", "Its f electrons can settle in other orbitals than the crystal's, which isn't checked directly. In our tests that moved a metal's surface energy by about 0.1 J/m², and made an oxide's far too high.", "The surface stress is rough: in our test on one face of a metal, it went from 0.8 to 1.9 N/m with the mesh and the thickness.", "The moments are sizes, for each element's outermost atoms, however deep those lie. Each is within a sphere whose radius is about 0.4 of its atom's shortest bond, so a change in that bond at the face changes the value by that alone.", "The cut leaves half of one plane on each side, and a face that ends in a whole plane can have very different values.", "The cut breaks 21.6 Pu–S (2.81 Å) bonds per nm², for the two new faces together.", "The slab is bare and stoichiometric. A learned potential (PET-OMat) chose its cut and starting positions, from which r²SCAN relaxed it. A reconstruction may have been missed, and no other thickness was tried.", "The values leave out spin–orbit coupling.", "The remaining notes are on the crystal's structure and ground state.", "A partly filled 5f shell has several states in r²SCAN, and a calculation can end in one that is up to 0.1 eV per atom above the lowest, with another gap and another ranking of the magnetic orders. In our tests, r²SCAN's volumes for metals with moments on plutonium ran from 6% too small to 10% too large. An order of the 5f electrons can distort a crystal far more here than it really does: in our tests it strained a cubic one by 3.5%.", "The ground state's moments on plutonium are the spins alone, without the orbital moments that spin–orbit coupling brings. The real moments on plutonium, and their order, may be quite different, and in many such metals they vanish.", "DFT can miss strong correlation in the 5f bands of plutonium, so the real states at the Fermi level may be quite different.", "r²SCAN can give a metal moments that are too large, or that the real one lacks, and can choose the wrong order."], "caution": "Some of these results are doubtful; see the notes after them.", "structure": {"cell": {"a": 3.88, "c": 10.205}, "sites": [["Pu", "3a", 0, 0, 0], ["S", "3b", 0, 0, 0.5]], "relaxed_in": "r²SCAN", "starting_structure": "a measured one from the Crystallography Open Database", "slab": {"atoms": 16, "thickness_A": 12.8, "surface_cell": {"a": 3.88, "b": 7.16, "gamma": 90.0}}}, "values": {"surface_energy_J_per_m2": 1.53, "work_function_eV": 2.53, "tensile_surface_stress_averaged_over_directions_N_per_m": -0.1, "outer_atoms_move_out_from_slab_middle_A": {"Pu": -0.11}, "moment_within_spheres_of_topmost_atoms_μB": {"Pu": 5.08}, "their_moment_within_spheres_in_the_crystal_μB": {"Pu": 4.88}}, "ground_state": {"method": "r²SCAN", "program": "dft", "energy_above_hull_meV_per_atom": 0, "magnetic_order": "antiferromagnetic"}, "notes_on_the_results": {"notes": ["The final run, on a finer mesh than the relaxation's, leaves forces of up to 0.11 eV/Å, so the moves are rough.", "Another cut of this face gives 1.62 J/m², as the mean of its two sides.", "Another cut of this face gives 1.44 J/m².", "The remaining notes are on the crystal's structure and ground state.", "The crystal's relaxation began in space group Fm-3m with 2 atoms in the primitive cell, and didn't keep that symmetry.", "Spin–orbit coupling takes the ground state's density of states at the Fermi level from 0.45 to 0.00 per eV per atom."]}, "run_times": {"this_property": ["The learned potential PET-OMat, first guess at the structure, which DFT may not use (4 atoms): 8 s on 4 vCPUs (AMD EPYC).", "The learned potential PET-OMat, screening and relaxations of candidate slabs, 3 runs (at most 96 atoms): from 17 s (1 face) to 72 s (12 faces) on 16 vCPUs, summing to 2.0 min.", "r²SCAN relaxation in a fixed cell, 6 runs (spin-polarised, cell with vacuum): from 69 s (8 atoms, 100 k-points, 4 steps) to 27 min (32 atoms, 30 k-points, 5 steps) on 16 vCPUs (AMD EPYC), summing to 72 min.", "r²SCAN relaxation in a fixed cell (16 atoms, 60 k-points, spin-polarised, cell with vacuum, 5 steps): 19 min on 32 vCPUs (AMD EPYC).", "r²SCAN single point, 10 runs (spin-polarised): from 80 s (4 atoms, 2,352 k-points) to 32 min (16 atoms, 126 k-points, cell with vacuum) on 16 vCPUs (AMD EPYC), summing to 90 min.", "r²SCAN single point, 2 runs (spin-polarised): 2.0 min (4 atoms, 1,960 k-points) and 4.1 min (8 atoms, 196 k-points, cell with vacuum) on 4 vCPUs (AMD EPYC).", "r²SCAN relaxation in a fixed cell, with its SCF unconverged (16 atoms, 60 k-points, spin-polarised, cell with vacuum, 1 step): 13 min on 16 vCPUs (AMD EPYC).", "r²SCAN single point with band energies (32 atoms, 56 k-points, bands at 20 k-points, spin-polarised, cell with vacuum): 18 min on 16 vCPUs (AMD EPYC).", "Together these used 63 vCPU-hours.", "These runs were for 7 cuts of its faces together."]}}